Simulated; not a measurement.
{"formula": "As2S3", "space_group": "P2_1/c", "property": "quasiparticle band gap", "method": {"name": "G₀W₀ from r²SCAN, without phonons or spin–orbit coupling, but for the values that name the coupling", "program": "dft", "known_error": "In our tests on 44 semiconductors without heavy atoms, none an oxide, G₀W₀ from r²SCAN missed the measured band gap by 0.15 eV on average, and was more often too wide."}, "notes": ["For the gap with spin–orbit coupling, each band edge is moved as the coupling moves it in r²SCAN.", "The DFT code gives the quasiparticle levels, and our own scripts extrapolate them in plane waves and k-points and interpolate them onto a denser mesh of k-points.", "Coordinates of k are in the reciprocal axes of the conventional cell."], "structure": {"cell": {"a": 4.28, "b": 9.634, "c": 12.196, "beta": 110.07}, "sites": [["As", "4e", 0.0992, 0.3075, 0.2342], ["As", "4e", 0.3762, 0.179, 0.0129], ["S", "4e", 0.0569, 0.7061, 0.1224], ["S", "4e", 0.1672, 0.1028, 0.1517], ["S", "4e", 0.3865, 0.6222, 0.9007]], "relaxed_in": "r²SCAN+rVV10", "starting_structure": "a measured one from the Crystallography Open Database"}, "values": {"band_gap_eV": 2.99, "gap_type": "indirect", "valence_top_at": "zone-boundary point k = (0.5, 0, 0)", "conduction_bottom_at": "near k = (0.07, 0.29, −0.31)", "least_direct_gap_eV": 3.23, "least_direct_gap_at": "Γ", "numerical_error_eV": 0.06, "quasiparticle_weight_at_valence_top": 0.75, "quasiparticle_weight_at_conduction_bottom": 0.78, "gap_between_the_same_states_in_r²SCAN_eV": 2.1, "gap_between_the_same_states_with_bare_exchange_eV": 8.4, "band_gap_with_spin_orbit_eV": 2.99, "least_direct_gap_with_spin_orbit_eV": 3.22}, "measured": ["The measured band gap is 2.7 eV, an indirect gap, at an unstated temperature, taken here to be of the form with space group P2_1/c (quoted by Cuenca-Gotor et al., arXiv:1907.11227, 2019).", "A measured gap includes the effects of vibrations and of spin–orbit coupling, which usually narrow it, and an optical one is lower again by the exciton's binding. Where the gap is indirect, a value that isn't said to be direct or indirect may be the lowest direct gap.", "Measured: band gap 2.7 eV (monoclinic alpha (orpiment), optical absorption).", "Measured: band gap 2.6 eV (monoclinic).", "Measured on As2S3 (phase not stated): smallest direct gap 2.9 eV (single crystal, optical absorption and reflectivity).", "Measured on As2S3 (phase not stated): smallest direct gap 2.8 eV (single crystal, absorption)."], "ground_state": {"method": "r²SCAN+rVV10", "program": "dft", "energy_above_hull_meV_per_atom": 0, "band_gap_eV": 2.08, "magnetic_order": "none"}, "notes_on_the_results": {"notes": ["G₀W₀ starts from r²SCAN without rVV10, whose gap on this structure is 2.10 eV.", "On 12 k-points, with the screening and the empty bands cut off at 100 eV, G₀W₀'s gap is an unconverged 2.89 eV. Extrapolating the mesh, from 8 and 12 points, changes that by 0.00 eV. Extrapolating the basis, by runs with harder PAW files and cutoffs of up to 260 eV on a coarser mesh, and by a remainder that is fitted to higher cutoffs in small cells, changes it by +0.10 eV. An edge lies between the mesh's points, where the correction is interpolated. The numerical error is about ±0.06 eV, mostly from the basis.", "Spin–orbit coupling changes r²SCAN's gap by under 0.02 eV."]}, "run_times": {"this_property": ["G₀W₀@r²SCAN quasiparticle energies with their ground state, 3 runs (20 atoms): from 27 s (2 k-points, 2,369 bands, 165 eV screening cutoff) to 55 s (12 k-points, 1,169 bands, 100 eV screening cutoff) on 16 vCPUs (AMD EPYC), summing to 1.9 min.", "G₀W₀@r²SCAN quasiparticle energies with their ground state, 2 runs (20 atoms, 2 k-points): 23 s (1,169 bands, 100 eV screening cutoff) and 36 s (1,250 bands, 105 eV screening cutoff) on 4 vCPUs (Intel Xeon).", "G₀W₀@r²SCAN quasiparticle energies with their ground state (20 atoms, 2 k-points, 4,592 bands, 260 eV screening cutoff): 66 s on 60 vCPUs (AMD EPYC).", "r²SCAN+rVV10 single point with band energies, 2 runs (20 atoms, 20 k-points): 12 s (bands at 6 k-points) and 14 s (bands at 2 k-points) on 4 vCPUs.", "r²SCAN single point (20 atoms, 20 k-points): 9 s on 4 vCPUs (AMD EPYC).", "r²SCAN single point (20 atoms, 84 k-points): 10 s on 16 vCPUs (AMD EPYC).", "r²SCAN single point with band energies, 3 runs (20 atoms, 20 k-points): from 6 s (bands at 37 k-points) to 14 s (bands at 72 k-points) on 16 vCPUs (AMD EPYC), summing to 28 s.", "r²SCAN single point with band energies (20 atoms, 20 k-points, bands at 2 k-points): 13 s on 4 vCPUs (AMD EPYC).", "r²SCAN+SOC single point with band energies (20 atoms, 20 k-points, with a search for the band edges over many further k-points): 27 s on 16 vCPUs (AMD EPYC).", "Together these used 2.0 vCPU-hours."]}}